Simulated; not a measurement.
{"formula": "ZrV2", "space_group": "I4_122", "property": "relaxed structure and ground state", "method": {"name": "LAK", "program": "VASP 6.6.1", "in_general": "The crystal is relaxed with density functional theory in VASP, a plane-wave PAW code, using LAK, a meta-GGA functional, with spin. DFT starts from a learned potential's guess (PET-MAD or PET-OMat) where that lies near the starting structure, and from the starting structure too where the guess goes far. A few collinear magnetic orders are tried wherever a moment survives, and the relaxation keeps the starting symmetry unless such an order lowers it. All this is at 0 K, for perfectly ordered crystals, without zero-point energy, spin–orbit coupling, a Hubbard U or long-range dispersion forces. VASP gives the energies, forces and stresses, and our own optimiser moves the atoms and the cell, with the stress corrected for the finite cutoff."}, "values": {"volume_Å3_per_atom": 18.38, "density_g_per_cm3": 5.81, "formation_energy_eV_per_atom": 0.024, "band_gap_eV": 0.0, "magnetic_order": "antiferromagnetic", "net_spin_moment_μB_per_formula_unit": 0.0, "largest_atomic_spin_moment_μB": 1.53}, "structure": {"cell": {"a": 5.683, "c": 6.83}, "sites": [["Zr", "4a", 0, 0, 0], ["V", "8f", 0.5035, 0.25, 0.125]], "relaxed_in": "LAK", "starting_structure": "a measured one from the Crystallography Open Database", "before_relaxation": {"space_group": "Fd-3m", "origin_choice": 2, "cell": {"a": 7.439}, "sites": [["Zr", "8a", 0.125, 0.125, 0.125], ["V", "16d", 0.5, 0.5, 0.5]]}}, "measured": ["The calculation began from the structure of COD 1539828 (Physica Status Solidi, Sectio A: Applied Research 31, 655, 1975)."], "notes_on_the_results": {"notes": ["Relaxed ZrV₂: space group I4_122, which is within 0.1 Å of space group I4_1/amd, 6 atoms in the primitive cell, 18.38 Å³ per atom, 5.81 g/cm³", "The crystal began in space group Fd-3m with 6 atoms in the primitive cell, and lost some of that symmetry.", "Neighbours: Zr has 12 V (4 at 2.93, 4 at 3.27 and 4 at 3.31 Å) and 4 Zr at 3.32 Å. V has 6 V (2 at 2.62, 2 at 2.66 and 2 at 2.84 Å) and 6 Zr (2 at 2.93, 2 at 3.27 and 2 at 3.31 Å) [icosahedron].", "Formation energy: 0.024 eV per atom, from hcp Zr (space group P6_3/mmc) and bcc V (space group Im-3m, antiferromagnetic in LAK, unlike the real metal).", "Magnetism: undecided, since the lowest states are too close to rank with confidence. One has a net moment of 0.8 μB per formula unit, and the results here are for another, which is antiferromagnetic, with no net moment. Spins are parallel out to 2.62 Å, and opposed in all of the V–V pairs at 2.66 Å and in all at 2.84 Å. The moments within atomic spheres, whose radii are about 0.4 of each atom's shortest bond and so grow with it, are V ±1.53 μB.", "This is the lowest state found from nine collinear starts. On the structure relaxed from parallel spins, rougher runs with fewer k-points give the states these energies in meV per V, by the share of V–V pairs that are opposed: half at 2.68 Å and half at 4.64 Å, −14.3; 2/3 at 2.68 Å and 2/3 at 4.64 Å, −9.6; parallel (1.0 μB on V), 0; 1/4 at 2.68 Å and half at 4.64 Å (1.0 to 1.5 μB on V), +9.3; this order (2/3 at 2.68 Å and 1/3 at 4.64 Å), +35. With each relaxed and with the full k-points, this state lies 72 meV per V below parallel spins. The order that is lowest in the list was relaxed too, and ended clearly higher. The list leaves out further states, from +48 up.", "This order ends lower than in the list, after a relaxation that strains the crystal by up to 10.3%.", "Band gap (LAK): none, or under 0.05 eV, as the valence and conduction bands touch or nearly do. The density of states at the Fermi level, averaged over about 0.1 eV, is 0.49 per eV per atom."]}, "run_times": {"this_calculation": ["VASP, LAK single point, 15 runs: from 92 s (6 atoms, 4×4×4 k-mesh, spin-polarised, light settings) to 15 min (12 atoms, 108 k-points, spin-polarised, light settings) on 4 vCPUs, summing to 1.9 h.", "VASP, LAK single point, 2 runs (12 atoms, spin-polarised): 8.8 min (200 k-points) and 12 min (108 k-points, light settings) on 16 vCPUs (Intel Xeon).", "The learned potential PET-OMat, finite-difference Hessian to precondition DFT's relaxation, 6 runs: from 7 s (6 atoms) to 8 s (12 atoms) on 4 vCPUs (Intel Xeon), summing to 44 s.", "VASP, LAK relaxation, 2 runs (6 atoms, 6×6×6 k-mesh, spin-polarised): 10 min (3 steps) and 16 min (4 steps) on 4 vCPUs (AMD EPYC).", "VASP, LAK relaxation, 4 runs (spin-polarised): from 13 min (12 atoms, 96 k-points, 4 steps) to 26 min (12 atoms, 96 k-points, 9 steps) on 16 vCPUs (AMD EPYC), summing to 66 min.", "VASP, LAK single point with band energies (12 atoms, 200 k-points, bands at 80 k-points, spin-polarised): 20 min on 16 vCPUs (Intel Xeon).", "Together these used 38 vCPU-hours."]}}